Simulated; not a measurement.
{"formula": "SiTeCl", "space_group": "C2/m", "property": "band gap", "method": {"name": "HSE06, without phonons or spin–orbit coupling, but for the values that name the coupling", "program": "dft", "known_error": "In our tests on 150 semiconductors to which it gave 1 to 4 eV, HSE06 missed the measured gap by 0.3 eV on average, and was up to about 1 eV too narrow in ionic ones."}, "notes": ["HSE06's band edges were sought on its k-mesh, at points where the ground state's bands lie at or near their edges, and where its own levels pointed to a narrower gap. So a place that symmetry doesn't fix is usually taken from those bands, and is only rough.", "The change that spin–orbit coupling makes to the gap is from HSE06 made self-consistent with it.", "Coordinates of k are in the reciprocal axes of the conventional cell."], "caution": "The crystal's structure or ground state is in some doubt; see the notes after the results.", "structure": {"cell": {"a": 16.649, "b": 3.804, "c": 6.65, "beta": 118.86}, "sites": [["Si", "4i", 0.0771, 0, 0.139], ["Te", "4i", 0.3838, 0, 0.5837], ["Cl", "4i", 0.1517, 0, 0.9658]], "relaxed_in": "r²SCAN+rVV10", "starting_structure": "a calculated one from the Alexandria database"}, "values": {"band_gap_eV": 2.17, "gap_type": "indirect", "valence_top_at": "zone-boundary point k = (0, 0, 0.5)", "conduction_bottom_at": "near k = (1, 0.5, −0.5)", "least_direct_gap_eV": 2.61, "least_direct_gap_at": "near k = (0.02, 0.49, −0.5)", "band_gap_with_spin_orbit_eV": 2.13, "least_direct_gap_with_spin_orbit_eV": 2.63}, "ground_state": {"method": "r²SCAN+rVV10", "program": "dft", "energy_above_hull_meV_per_atom": 43, "band_gap_eV": 1.68, "band_gap_with_spin_orbit_eV": 1.65, "magnetic_order": "none"}, "notes_on_the_results": {"notes": ["The remaining notes are on the crystal's structure and ground state.", "The crystal's relaxation moved far from the starting structure."]}, "run_times": {"this_property": ["HSE06 single point with band energies, 2 runs (6 atoms): 9 s (30 k-points, bands at 3 k-points) and 12 s (48 k-points, bands at 4 k-points) on 16 vCPUs (Intel Xeon).", "HSE06+SOC single point with band energies (6 atoms, 30 k-points, bands at 3 k-points): 45 s on 16 vCPUs (Intel Xeon).", "Together these used 18 vCPU-minutes."]}}